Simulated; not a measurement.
{"formula": "MgCo2S4", "space_group": "Fd-3m", "property": "surface energy and band edges", "of": {"face": "(1 1 1)", "terminations": ["half a plane of S, with Mg at 0.80 Å beneath it as cut", "half a plane of S, with S at 0.20 Å beneath it as cut"]}, "method": {"name": "r²SCAN on a slab", "program": "dft"}, "notes": ["The cut leaves half of one plane on each side, and a face that ends in a whole plane can have very different values.", "The cut breaks 10.9 Co–S (2.28 Å) and 6.1 Mg–S (2.41 Å) bonds per nm², for the two new faces together.", "The slab's two sides differ, so its energy and stress are their means, and any pair of numbers is in the order of the terminations.", "The slab is bare and stoichiometric. A learned potential (PET-OMat) chose its cut.", "The remaining notes are on the crystal's structure and ground state.", "The gap in r²SCAN is typically 20 to 30% too narrow, by our tests."], "caution": "Some of these results are doubtful; see the notes after them.", "structure": {"origin_choice": 2, "cell": {"a": 9.758}, "sites": [["Mg", "8a", 0.125, 0.125, 0.125], ["Co", "16d", 0.5, 0.5, 0.5], ["S", "32e", 0.2674, 0.2674, 0.2674]], "relaxed_in": "r²SCAN", "starting_structure": "a calculated one from the Materials Project", "slab": {"atoms": 84, "thickness_A": 16.9, "surface_cell": {"a": 6.9, "b": 11.95, "gamma": 90.0}}}, "values": {"mean_surface_energy_J_per_m2": null, "ionisation_energy_eV": null, "electron_affinity_eV": null}, "ground_state": {"method": "r²SCAN", "program": "dft", "energy_above_hull_meV_per_atom": 71, "magnetic_order": "none"}, "notes_on_the_results": {"notes": ["As cut, the slab has an electric field inside, from a polar cut or from charge that passes between its sides, and it wasn't relaxed. Another termination of this face needn't have one. Such a field tilts a slab's levels, and makes its energy depend on its thickness. So its figures are unreliable, and none is given as a value."], "on_the_method": {"known_error": "None applies, since it gives no value."}}, "run_times": {"this_property": ["The learned potential PET-OMat, first guess at the structure, which DFT may not use (14 atoms): 7 s on 4 vCPUs (AMD EPYC).", "The learned potential PET-OMat, screening and relaxations of candidate slabs, 3 runs (at most 128 atoms): from 2.8 min (1 face) to 8.0 min (7 faces) on 16 vCPUs (AMD EPYC), summing to 14 min.", "r²SCAN single point, 20 runs: from 13 s (28 atoms, 105 k-points) to 9.0 min (140 atoms, 24 k-points, cell with vacuum) on 16 vCPUs, summing to 41 min.", "r²SCAN single point, 9 runs: from 12 s (14 atoms, 45 k-points) to 4.5 min (14 atoms, 912 k-points) on 4 vCPUs (Intel Xeon), summing to 13 min.", "r²SCAN relaxation in a fixed cell, 8 runs (cell with vacuum): from 28 s (42 atoms, 6 k-points, 5 steps) to 3.4 min (140 atoms, 8 k-points, 5 steps) on 16 vCPUs, summing to 12 min.", "r²SCAN single point with band energies, 2 runs (bands at 14 k-points, cell with vacuum): 97 s (84 atoms, 40 k-points) and 4.5 min (140 atoms, 15 k-points) on 16 vCPUs (AMD EPYC).", "r²SCAN single point with band energies, 2 runs (14 atoms, bands at 1 k-point): 6 s (3×3×3 k-mesh) and 8 s (4×4×4 k-mesh) on 4 vCPUs (Intel Xeon).", "HSE06 single point with band energies (14 atoms, 4×4×4 k-mesh, bands at 2 k-points): 21 s on 16 vCPUs (AMD EPYC).", "HSE06 single point, 3 runs (cell with vacuum): from 2.4 min (56 atoms, 6 k-points) to 12 min (84 atoms, 6 k-points) on 16 vCPUs, summing to 18 min.", "Together these used 25 vCPU-hours.", "These runs were for 6 cuts of its faces together."]}}